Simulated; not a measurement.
{"formula": "PtZn2Ga", "space_group": "P6_3/mmc", "property": "orbital make-up of the electronic states", "method": {"name": "r²SCAN, with Löwdin's projections of the states", "program": "our DFT code", "known_error": "In our tests on 61 crystals, our DFT code and VASP agreed within 0.05 eV on a centre and 1 point on a share nine times in ten, but another choice of orbitals often changes a share by 10 to 60% of itself, and typically moves a centre by 0.1 eV, or by 0.3 for an early metal's d and 0.7 for a metal's p."}, "notes": ["Our DFT code projects the states on free atoms' orbitals, made orthogonal by Löwdin's method, and our own script averages over energy, so counts and shares are approximate.", "A shell's centre is the mean energy of the middle 80% of its filled states, over all its element's atoms, and its marks are the means around their 10% and 90% points. Its count includes its share of the bonds, so a formally empty shell has one too.", "In our tests against measurement (in arXiv:1505.05245 and arXiv:2007.11150), r²SCAN put the d states of Zn and Cd 1.6 to 3.2 eV too high.", "Energies are from the Fermi level, and states are counted down to −12 eV, or −17 for Zn 3d, Ga 4s and Ga 4p. A shell may have gaps between its marks, so its centre is a mean and needn't be a level. Weight in a distant band can pull a mark far out, and the centre too.", "Densities of states are of both spins, and are converged to about 5%, except beside narrow peaks and in dips. Those at the Fermi level are averaged over about 0.1 eV, so beside a steep edge they take in its tail.", "The rest of the states lies in shells that aren't named, such as most elements' outer s, or in no orbital, as between the atoms. Most metals' empty p shells aren't projected on, so their neighbours' counts and shares take in part of that weight.", "These states are calculated without spin–orbit coupling, which would split Pt 5d."], "values": {"filled_shells": {"Pt 5d": {"electrons_per_atom": 9.1, "centre_eV": -4.12, "lower_mark_eV": -6.3, "upper_mark_eV": -2.4}, "Zn 3d": {"electrons_per_atom": 10.0, "centre_eV": -7.56, "lower_mark_eV": -8.0, "upper_mark_eV": -6.9}, "Ga 4s": {"electrons_per_atom": 1.4, "centre_eV": -7.05, "lower_mark_eV": -9.9, "upper_mark_eV": -1.7}, "Ga 4p": {"electrons_per_atom": 2.8, "centre_eV": -3.97, "lower_mark_eV": -8.1, "upper_mark_eV": -0.6}}, "states_at_the_fermi_level_per_eV_per_atom": 0.21, "mean_states_per_eV_per_atom_in_ranges_from_the_fermi_level": {"−1.5 to 0 eV": 0.33, "−0.3 to 0 eV": 0.24, "0 to 0.3 eV": 0.2, "0 to 1.5 eV": 0.15}, "shares_at_the_fermi_level_percent": {"Ga 4p": 47, "Pt 5d": 15, "Ga 4s": 6, "Zn 3d": 2, "the rest": 30}, "states_at_the_fermi_level_per_eV_per_atom_of_its_element": {"Pt 5d": 0.12, "Zn 3d": 0.007, "Ga 4s": 0.048, "Ga 4p": 0.39}}, "structure": {"cell": {"a": 4.242, "c": 8.019}, "sites": [["Pt", "2c", "1/3", "2/3", 0.25], ["Zn", "4f", "1/3", "2/3", 0.5755], ["Ga", "2b", 0, 0, 0.25]], "relaxed_in": "r²SCAN", "starting_structure": "a calculated one from the Alexandria database"}, "ground_state": {"method": "r²SCAN", "program": "our DFT code", "energy_above_hull_meV_per_atom": 2, "magnetic_order": "none"}, "notes_on_the_results": {"notes": ["Within 1.5 eV of the Fermi level the density of states, per eV and atom and averaged over about 0.1 eV, is highest (0.44) at −0.90 eV. Within 1.5 eV of the Fermi level it is lowest (0.13) at +0.50 eV."]}, "run_times": {"this_property": ["Our DFT code, r²SCAN single point with density of states (8 atoms, 500 k-points, 2,592-point k-mesh for the density of states): 35 s on 4 vCPUs (AMD EPYC)."]}}